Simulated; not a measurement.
{"property": "migration barrier of a dopant or an impurity", "host": "BAs", "host_structure": "zinc-blende", "guest": "In", "defect": "interstitial In", "charge": 1, "unpaired_electrons": 0, "choice_of_charge": "A rough first look in r²SCAN tried the charges +3 and +1. This one was taken as the lowest of those over part of the gap. It needn't be the stable one at a given Fermi level.", "definition": "The highest point of the lowest path that was found on which the guest can travel without end in at least one direction, counted from the defect's lowest form (a form is a relaxed local minimum), at a fixed charge and spin. As for diffusion in equilibrium, the path needn't pass through that form, though a guest that starts there has to get out of it first. The guest may take a host atom's site while that atom stays beside it (within 3.3 Å for the lowest form, unless the path has a lower one, and about 4.7 Å on the way, or 0.3 Å more in the larger cell). It leaves out the energy to form the defect, and any trapping at others.", "method": "Plane-wave PAW DFT in our DFT code, on the host's r²SCAN lattice, with the supercell fixed and all atoms free. Forms were relaxed from many starts and joined by climbing-image elastic bands, in r²SCAN at 420 eV, in 64 sites with 2×2×2 k-points. The search then went on from its low forms and hops in 216 sites with one mean-value k-point. In all it took 197 relaxations and 179 bands in r²SCAN. r²SCAN's barrier is from single points on the deciding structures, at 520 eV with 2×2×2 k-points. HSE06's adds to each of those the change from r²SCAN to HSE06 in the 64-site cell, where both relaxed the forms and the bands. HSE06 had no search of its own. The barrier has no spin polarisation. Single points at 420 eV, with the searches' k-points, then tested the lowest form and the highest saddle against r²SCAN's triplet and, if that lay under 2.5 eV above, against a start with opposite spins. Warnings about magnetism can come from those. A charged cell has a uniform background, and no correction, which would nearly cancel in a barrier. There is no zero-point, thermal, spin–orbit or added dispersion term.", "known_errors": "Against measured barriers of interstitials, r²SCAN missed 13 in covalent semiconductors, mostly silicon, by 0.11 eV on average (at worst 0.75 too low); 5 of H, Li and He in TiO₂, SnO₂ and In₂O₃ by 0.42 eV on average (at worst 1.15 too low); and 10 loosely measured ones, most in nitrides, by 0.43 eV on average (at worst 1.15 too low). HSE06 did about as well. None was of a halogen or in HfO₂, ZrO₂ or Al₂O₃, and a measured barrier can include trapping or be along a harder direction. The search can miss a lower form or path. A second one, with other random starts and twice the effort, moved 3 of 97 barriers by over 0.1 eV. VASP, on the same structures, came within 0.02 eV of 18 r²SCAN barriers of closed-shell defects in hosts with a gap, on average, and 0.11 at worst.", "doubts": ["Some of these results are doubtful; see the notes after them."], "migration_barrier_eV": {"r2SCAN": 2.36, "HSE06": 2.49}, "r2SCAN_barrier_is_for_travel": "at least along [1 0 0], by a path that became the lowest only with the final single points", "directions": {"about": "These are r²SCAN's as relaxed, and those by extent count from form A. Directions and planes are in the conventional cell, and stand for their equivalents, which together may span more dimensions than one path does. All but the lowest had a lighter search, and so are upper bounds.", "r2SCAN_barriers_by_extent_of_travel_eV": {"in all three dimensions": 2.32}, "if_it_never_rests_on_a_host_site": {"r2SCAN_barrier_eV": 0.99, "from_a_form_whose_r2SCAN_energy_is_eV": 1.32, "which_is": "In between the sites, with a displaced B atom 2.1 Å from it. Nearest to the guest are 1 B at 2.12 Å, 1 As at 2.38 Å and 1 As at 2.58 Å."}}, "path": {"about": "Structures and energies here are r²SCAN's as relaxed, before the final single points, and energies count from form A. A letter stands for all of a form's copies by symmetry, and a hop may be taken either way. Up to five of the lowest forms are listed, with those on the path. Other atoms than those named may lie well off their sites.", "forms": {"A": {"r2SCAN_energy_eV": 0.0, "is": "In on a site of B, with a displaced B atom 4.0 Å from it. Nearest to the guest are 4 As at 2.41 to 2.42 Å."}, "B": {"r2SCAN_energy_eV": 0.02, "is": "In on a site of B, with a displaced B atom 4.0 Å from it. Nearest to the guest are 4 As at 2.41 to 2.44 Å and 1 B at 2.97 Å."}, "C": {"r2SCAN_energy_eV": 0.34, "is": "In on a site of B, with a displaced B atom 2.6 Å from it. Nearest to the guest are 4 As at 2.41 to 2.49 Å and 1 B at 2.61 Å."}, "D": {"r2SCAN_energy_eV": 0.54, "is": "In on a site of B, with a displaced B atom 3.8 Å from it. Nearest to the guest are 4 As at 2.41 to 2.42 Å."}, "E": {"r2SCAN_energy_eV": 0.7, "is": "In on a site of B, with a displaced B atom 2.9 Å from it. Nearest to the guest are 4 As at 2.42 to 2.48 Å, 1 B at 2.68 Å and 1 B at 2.91 Å."}, "F": {"r2SCAN_energy_eV": 0.76, "is": "In on a site of B, with a displaced B atom 3.0 Å from it. Nearest to the guest are 4 As at 2.41 to 2.42 Å and 1 B at 2.95 Å."}, "G": {"r2SCAN_energy_eV": 0.79, "is": "In on a site of B, with a displaced B atom 3.0 Å from it. Nearest to the guest are 4 As at 2.41 to 2.42 Å and 1 B at 2.97 Å."}, "H": {"r2SCAN_energy_eV": 1.2, "is": "In on a site of B, with a displaced B atom 2.5 Å from it. Nearest to the guest are 4 As at 2.39 to 2.53 Å, 1 B at 2.51 Å and 1 B at 2.92 Å."}, "I": {"r2SCAN_energy_eV": 1.46, "is": "In between the sites, with a displaced As atom 2.3 Å from it. Nearest to the guest are 1 B at 2.03 Å, 1 B at 2.27 Å and 1 As at 2.33 Å."}, "J": {"r2SCAN_energy_eV": 2.38, "is": "In between the sites. Nearest to the guest are 2 B at 2.14 to 2.15 Å and 1 As at 2.35 Å."}}, "hops": [{"hop": 1, "between": ["C", "B"], "largest_moves": "B by 0.8 Å and B by 0.7 Å", "r2SCAN_energies_along_it_eV": [0.34, 0.51, 0.35, 0.09, 0.02]}, {"hop": 2, "between": ["B", "D"], "largest_moves": "B by 1.2 Å", "r2SCAN_energies_along_it_eV": [0.03, 0.29, 0.32, 0.77, 0.48, 0.51]}, {"hop": 3, "between": ["D", "A"], "largest_moves": "B by 1.3 Å", "r2SCAN_energies_along_it_eV": [0.54, 1.0, 0.66, 0.58, 0.23, 0.0]}, {"hop": 4, "between": ["B", "G"], "largest_moves": "B by 2.8 Å", "r2SCAN_energies_along_it_eV": [0.01, 0.31, 0.6, 0.8, 0.9, 1.17, 1.05, 0.78]}, {"hop": 5, "between": ["I", "G"], "largest_moves": "B by 2.3 Å and In by 1.4 Å", "r2SCAN_energies_along_it_eV": [1.47, 1.51, 1.76, 2.22, 1.7, 1.18, 0.98, 0.78]}, {"hop": 6, "between": ["I", "J"], "largest_moves": "As by 1.0 Å and In by 0.6 Å", "r2SCAN_energies_along_it_eV": [1.46, 1.52, 1.8, 2.2, 2.35], "is_the_highest": true}], "a_sequence_of_hops_that_repeats": [1, 2, 3, 3, 2, 4, 5, 6, 6, 5, 4, 1], "at_the_highest_saddle": "Nearest to the guest are 2 B at 2.14 to 2.15 Å and 1 As at 2.35 Å."}, "r2SCAN_as_relaxed_by_sites_in_the_supercell_eV": {"64": 2.18, "216": 2.32, "64, for the larger cell's form and saddle": 2.18}, "structures": {"about": "The cells are the host's r²SCAN ones. The atoms are those within 4.5 Å of the guest, in Å from it, as r²SCAN relaxed them. The saddle needn't lie beside the lowest form.", "space_group": "F-43m (216)", "conventional_cell_ang": [[4.784, 0.0, 0.0], [0.0, 4.784, 0.0], [0.0, 0.0, 4.784]], "supercell_ang": [[0.0, -14.351, 0.0], [-14.351, 0.0, 0.0], [0.0, 0.0, -14.351]], "lowest_form": ["In 0.00 0.00 0.00", "As 1.40 1.40 1.38", "As -1.40 -1.40 1.38", "As 1.41 -1.41 -1.36", "As -1.41 1.41 -1.36", "B 0.01 2.46 2.44", "B -2.46 -0.01 2.44", "B -0.02 2.52 -2.37", "B -2.52 0.02 -2.37", "B -0.01 -2.46 2.44", "B 2.47 0.01 2.44", "B 0.03 -2.52 -2.38", "B 2.53 -0.03 -2.38", "B 2.47 2.46 0.01", "B -2.46 -2.47 0.01", "B -2.47 2.47 0.00", "B 2.47 -2.47 0.00", "As 1.30 1.30 -3.38", "As -1.29 -1.29 -3.38", "As -1.20 1.20 3.57", "As 1.20 -1.20 3.57", "As -1.20 3.61 1.19", "As -3.61 1.20 1.19", "As 3.61 -1.20 1.19", "As 1.20 -3.61 1.19", "As -3.64 -1.20 -1.16", "As 1.20 3.64 -1.16", "As -1.20 -3.64 -1.16", "As 3.64 1.20 -1.16", "B 0.00 0.00 -4.04"], "highest_saddle": ["In 0.00 0.00 0.00", "B -1.52 1.50 -0.05", "B 1.50 -1.53 -0.07", "As 0.01 -0.02 -2.35", "B 1.21 1.20 2.07", "B -1.21 -1.22 2.07", "As -0.04 2.56 0.96", "As 2.56 -0.05 0.95", "As -2.57 0.03 0.97", "As 0.04 -2.57 0.96", "As 0.00 -0.01 3.27", "B -1.29 -1.31 -3.01", "B 1.30 1.28 -3.02", "As 2.36 2.35 -1.55", "As -2.36 -2.37 -1.55", "As -2.44 2.43 -1.56", "B 1.17 3.59 -0.35", "B 3.61 1.16 -0.36", "As 2.45 -2.46 -1.57", "B -3.61 -1.19 -0.35", "B -1.18 -3.62 -0.35", "B -1.24 3.68 2.14", "B 3.69 -1.25 2.14", "B -3.70 1.22 2.14", "B 1.23 -3.70 2.14"]}, "notes_on_the_results": {"doubts": ["In r²SCAN another form that isn't compact lies up to 0.4 eV below the one that the barrier counts from. It isn't the zero here, so the barrier may be too low by that much, or the defect may break up before it travels."]}, "warnings_in_any_run_including_those_set_aside": {"cutoff_below_recommended": "The cutoff of 420 eV is below the recommended 500 eV.", "barrier_in_doubt": "The path is highest at an end point, so it has no barrier, to the accuracy of force_tolerance.", "neb_end_point": "The last end point has a residual force of 0.0974 eV/Å, so the barrier from this end point is underestimated.", "lost_moment": "An atom or the cell lost its initial magnetic moment."}, "run_times": ["a first look at one charge, with several r²SCAN relaxations side by side, in our DFT code (65 atoms): 199 s on 16 vCPUs (AMD EPYC).", "a stretch of the search, which is many r²SCAN relaxations and elastic bands, in our DFT code, 13 runs (65 to 217 atoms): 389 to 7,724 s each on 16 vCPUs (AMD EPYC).", "r²SCAN single point, in our DFT code, 2 runs (65 atoms): 31 to 37 s each on 16 vCPUs (AMD EPYC).", "r²SCAN single point, at the higher cutoff and on the finer mesh, in our DFT code, 6 runs (217 atoms): 186 to 296 s each on 16 vCPUs (AMD EPYC).", "relaxations in r²SCAN and then in HSE06, in our DFT code, 2 runs (65 atoms): 128 to 142 s each on 16 vCPUs (AMD EPYC).", "elastic bands in r²SCAN and then in HSE06, with their ends' relaxations, in our DFT code, 4 runs (65 atoms): 849 to 1,530 s each on 16 vCPUs (AMD EPYC).", "HSE06 single point, in our DFT code (65 atoms): 105 s on 16 vCPUs (AMD EPYC).", "r²SCAN single points that test a closed shell against spin-polarised states, in our DFT code (217 atoms): 495 s on 16 vCPUs (AMD EPYC).", "r²SCAN and HSE06 single points that test a closed shell against spin-polarised states, in our DFT code, 2 runs (65 atoms): 683 to 957 s each on 16 vCPUs (AMD EPYC)."]}